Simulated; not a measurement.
{"formula": "Zr2Pt2GaSb", "space_group": "I-42d", "property": "point defect", "of": {"defect": "C on Sb's site"}, "method": {"name": "DD-RSH-CAM supercell at one k-point, with the atoms held where r²SCAN left them after a search in PBEsol, and corrected for its size", "program": "VASP 6.6.1, with our DFT code for the band gap and the permittivities, and pydefect 0.10.1 for the correction", "known_error": "Four deep acceptors' levels were 0.4 to 1.2 eV deeper than measured."}, "notes": ["Charges from +1 to −1 were calculated, in a supercell of 60 atoms whose images lie 11.8 Å apart. There, at one mean-value k-point, away from Γ, VASP relaxed nine defect structures with PBEsol, and then, with r²SCAN, the best at each charge that the defect held. A relaxation stops, often at its first step in the second functional, once it is predicted to gain under 4 meV more in the first or 8 meV in the second, and that gain is counted. One that runs out of steps may have up to 50 meV left. The size correction (after Kumagai and Oba) uses a static permittivity of 20.", "Only the nearest neighbours are listed, so longer bonds may be left out.", "The remaining notes are on the crystal's structure and ground state.", "In an intermetallic compound, boride, carbide or silicide of a transition metal, the gap in r²SCAN can be too wide as well as too narrow.", "With spin–orbit coupling a gap in r²SCAN is usually too narrow, so it needn't be nearer the real one than the gap without."], "caution": "Some of these results are doubtful; see the notes after them.", "values": {"host_band_gap_eV": 1.22, "stable_charges": null, "transition_levels": [{"charges": "+1/0", "above_valence_band_eV": null, "below_conduction_band_eV": null}, {"charges": "0/-1", "above_valence_band_eV": null, "below_conduction_band_eV": null}]}, "structure": {"cell": {"a": 6.292, "c": 12.567}, "sites": [["Zr", "8c", 0, 0, 0.2446], ["Pt", "8d", 0.2443, 0.25, 0.125], ["Ga", "4a", 0, 0, 0], ["Sb", "4b", 0, 0, 0.5]], "relaxed_in": "r²SCAN", "starting_structure": "a calculated one from the Open Quantum Materials Database"}, "ground_state": {"method": "r²SCAN", "program": "our DFT code", "energy_above_hull_meV_per_atom": 0, "magnetic_order": "none"}, "notes_on_the_results": {"notes": ["VASP then ran DD-RSH-CAM on four of the defect's structures and on the perfect cell, with the atoms held. Those are the states that were stable in r²SCAN or might become so, and the hybrid hasn't tested any other charge. The valence-band top is the perfect cell's highest level, moved by r²SCAN's step from its k-point to the true top, and the gap of 1.2 eV is DD-RSH-CAM's by our DFT code. These values leave out spin–orbit coupling, which narrows the ground state's gap by 0.13 eV. DD-RSH-CAM's share of exact exchange falls from 100% at short range to 6% at long range, which is the inverse of the crystal's electronic permittivity, and is half way between at 0.4 Å. Where a band edge is made of d levels whose shell isn't full, DD-RSH-CAM's gap can be far too wide: by 1 to 3 eV in the monoxides from MnO to NiO (Liu et al., 2020, J. Phys.: Condens. Matter 32, 015502). In our tests it is 0.7 eV too wide in TiO₂, whose shell is empty, and in LiCoO₂, whose cobalt has no moment, it is 6.5 eV where HSE06 gives 4.2.", "A carrier is widely spread in the hybrid. In so small a cell its exchange with itself and the size correction then make its level too deep, so that isn't settled. In our tests such acceptors came out 0.15 to 0.35 eV deeper than measured.", "As the Fermi level rises through the gap, the defect's charge seems to go from +1 to 0, then −1. (+1/0) isn't settled, and came out 0.10 eV above the valence-band top and 1.12 eV below the conduction-band bottom. (0/−1) isn't settled, and came out 0.13 eV above the valence-band top and 1.09 eV below the conduction-band bottom.", "Counting from the valence-band top, the study from r²SCAN's energies, in HSE06's gap of 1.4 eV, has (0/−1) shallow, about 0.04 eV from the valence-band top by a hydrogen-like model.", "At a charge of −1, it has 4 Pt at 2.65 to 2.72 Å and 6 Zr at 2.98 to 3.13 Å, where Sb had 4 Pt at 2.74 Å and 6 Zr at 3.15 to 3.21 Å. At a charge of 0, with one unpaired electron and 76% of the atoms' spin on four Zr, one C and two Pt, it has 3 Pt at 2.25 to 2.77 Å and 3 Zr at 2.51 to 2.91 Å, where Sb had 4 Pt at 2.74 Å and 6 Zr at 3.15 to 3.21 Å (of which 3 Zr are now 3.53 to 3.72 Å away and 1 Pt is now 3.56 Å away), and lies 0.8 Å off the site. At a charge of +1, it has 3 Pt at 2.16 to 2.79 Å and 3 Zr at 2.51 to 2.78 Å, where Sb had 4 Pt at 2.74 Å and 6 Zr at 3.15 to 3.21 Å (of which 3 Zr are now 3.62 to 3.82 Å away and 1 Pt is now 3.66 Å away), and lies 0.9 Å off the site.", "At a charge of +1 and 0 a carrier has a wide orbital, which in so small a cell gains up to 0.11 eV too much by exchange with itself, so it may be bound that much less.", "These further numbers aren't settled. Another state at a charge of 0 isn't counted, since some of the charge is in a band. If it is counted, then by DD-RSH-CAM's own states, at +1, 0 and −1, (+1/0) lies 0.09 eV above the valence-band top, and (0/−1) lies 0.14 eV above the valence-band top. The energy of so spread a hole depends on the cell. At its one k-point, the perfect crystal's highest filled level lies 0.11 eV below the valence-band top, and the hole gains up to 0.11 eV by exchange with itself."]}, "run_times": {"this_property": ["Our DFT code, r²SCAN DFPT permittivity and Born charges with their ground state (12 atoms, 5×5×5 k-mesh, further k-points of its own for the field's response): 22 s on 16 vCPUs (AMD EPYC).", "Our DFT code, RPA@r²SCAN dielectric matrix at one q-point with its ground state (12 atoms, 4 k-points, 1,038 empty bands, 150 eV screening cutoff): 48 s on 16 vCPUs (Intel Xeon).", "Our DFT code, DD-RSH-CAM single point (12 atoms, 75 k-points): 42 s on 16 vCPUs (AMD EPYC).", "Our DFT code, DD-RSH-CAM's screened stand-in single point with band energies (12 atoms, 75 k-points, bands at 2 k-points): 76 s on 16 vCPUs (AMD EPYC).", "Our DFT code, r²SCAN single point (12 atoms, 36 k-points): 10 s on 4 vCPUs (AMD EPYC).", "Our DFT code, HSE06 single point with band energies (12 atoms, 75 k-points, bands at 2 k-points): 2.3 min on 16 vCPUs (AMD EPYC).", "Our DFT code, r²SCAN single point with band energies (12 atoms, 75 k-points, bands at 4 k-points): 13 s on 4 vCPUs (AMD EPYC).", "Our DFT code, r²SCAN DFPT Γ-point phonons, permittivity and Born charges with their ground state (12 atoms, 5×5×5 k-mesh, further k-points of its own for the field's response): 69 s on 16 vCPUs (AMD EPYC).", "pydefect, finite-size charge corrections, 10 runs: 2 to 3 s each on 4 vCPUs, summing to 21 s.", "Its runs, timed or not, include those on the perfect crystal, and the semilocal search for the defect's structures."]}}